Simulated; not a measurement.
{"formula": "TbRuGe", "space_group": "Pnma", "property": "optical response and colour of a metal", "method": {"name": "r²SCAN", "program": "our DFT code", "known_error": "In our tests on 21 metals, its reflectance near 633 nm missed the measured one by 4 percentage points in the median, but by 19 to 28 in copper, TiN and AuAl₂, and in an earlier test by 38 in VN."}, "notes": ["The spectrum is that of independent particles, without local fields or spin–orbit coupling. The free electrons' damping isn't calculated, but taken as 0.1 eV. The transitions between bands are smeared by 0.1 eV, and their lifetimes, which would smooth peaks and dips, are left out.", "A reflectance is a flat surface's at normal incidence, and the colour is that of its mirror reflection in daylight. They and ε are means over polarisations. The film is free-standing and has that mean ε, and the sunlight is AM1.5G. The sphere is far smaller than the wavelength, and a value for a range is a mean over photon energy.", "The 4f electrons of Tb are held in the core, so every transition from or to them is missing.", "The lowest plasmon is taken as the first energy at which ε₁ rises through zero with an ε₂ under 2, or under 5 if that zero is sharp. The strongest peak of energy loss can lie far higher. Over 8 eV ε₁ often grazes zero, so the plasmon can be many eV wide, and another zero could have counted. Its energy hasn't been tested against measurement.", "The remaining notes are on the crystal's structure and ground state.", "A real form can lie above another if it is made at high pressure or temperature. DFT can also misrank two forms, as r²SCAN puts rutile above anatase, and hcp Co above bcc.", "Tb is calculated as trivalent, with its 4f electrons held in the core, so their moment and levels are left out. Its PAW file is pslibrary's, regenerated with an added f projector that was set by agreement with VASP."], "caution": "The crystal's structure or ground state is in some doubt; see the notes after the results.", "structure": {"cell": {"a": 7.054, "b": 4.438, "c": 7.155}, "sites": [["Tb", "4c", 0.0178, 0.25, 0.1911], ["Ru", "4c", 0.3471, 0.25, 0.9354], ["Ge", "4c", 0.2002, 0.25, 0.6062]], "relaxed_in": "r²SCAN", "starting_structure": "a calculated one from the Materials Project"}, "values": {"unscreened_plasma_energy_of_free_electrons_eV": 2.88, "least_unscreened_plasma_energy_over_polarisations_eV": 2.07, "polarisation_of_plasmon_and_onset": "along b", "lowest_plasmon_eV": 16.72, "interband_onset_eV": null, "reflectance_percent": {"450 nm": 47, "550 nm": 44, "633 nm": 49, "650 nm": 50}, "permittivity_at_633_nm": {"ε1": 2.6, "ε2": 17}, "interband_ε2": {"0.5 eV": 41, "0.75 eV": 29, "1 eV": 24, "1.25 eV": 27, "1.5 eV": 22, "2 eV": 17, "3 eV": 14, "5 eV": 10}, "colour_CIELAB": {"L*": 73, "a*": 4, "b*": -1, "C*": 4}, "sunlight_absorbed_by_an_opaque_piece_percent": 49, "daylight_through_a_10_nm_film_percent": 29, "width_of_hyperbolic_range_eV": 0.0, "absorption_of_a_small_sphere_in_water_um2_per_um3": {"400 to 700 nm": 14, "700 to 1350 nm": 5.2}, "mean_interband_ε2_from_800_to_2500_nm": 27}, "ground_state": {"method": "r²SCAN", "program": "our DFT code", "energy_above_hull_meV_per_atom": 51, "magnetic_order_without_4f_moments": "none"}, "notes_on_the_results": {"notes": ["The free electrons' plasma energy is 2.88 eV (2.1 along a, 3.5 along b and 2.9 along c). The plasmon is given for light polarised along b, where the crystal conducts best. That polarisation's ε₁ first rises through zero at 0.99 eV, but with an ε₂ of 18 that is too damped to count as a plasmon. The lowest zero that is sharp, or has little loss, is the plasmon at 16.72 eV.", "For light polarised along b, the ε₂ of the transitions between bands is already over 1 at 0.3 eV, the lowest energy that is looked at, so no onset is given. A clear window, in which it stays under 1 just above the plasmon, is looked for only where the plasmon lies under 5 eV.", "At 633 nm, depending on the polarisation, it reflects 45% along a, 49% along b and 53% along c, a contrast of 7 points by the unrounded values.", "The absorption of a small sphere of it in water has no strong, clear peak between 0.5 and 5 eV, but rises to 45 μm² per μm³ by 5 eV. The sphere's plasmon needs ε₁ near −3.5 and a small ε₂.", "From 4.91 eV to 5.89 eV, ε₁ is negative for one polarisation and positive for another, and that is the widest of several such stretches. But to count as hyperbolic it has to be larger in size than ε₂ in both, and no such range is 0.05 eV wide. Within that stretch it comes nearest at 5.15 eV, where ε is −1.8 + 9.6i along a, 1.8 + 9.4i along b and −1.2 + 9.5i along c.", "The remaining notes are on the crystal's structure and ground state.", "The crystal lies 51 meV per atom above another structure of this formula, one from Alexandria in space group I4/mmm."]}, "run_times": {"this_property": ["Our DFT code, r²SCAN single point with independent-particle optics (12 atoms, 280 k-points, 106 empty bands): 35 min on 4 vCPUs (AMD EPYC)."]}}